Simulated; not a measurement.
{"formula": "BaYAgTe3", "space_group": "Cmcm", "property": "point defect", "of": {"defect": "Co on Y's site"}, "method": {"name": "r²SCAN+rVV10 supercell at one k-point, searched from several starting structures in PBEsol, corrected for its size, and set against HSE06's band edges", "program": "VASP 6.6.1, with our DFT code for the band edges and the permittivity, and pydefect 0.10.1 for the correction", "known_error": "Twenty-nine levels of Ti to Cu, nearly all in tetrahedral semiconductors, were 0.2 eV from measured ones on average, but both in gaps of over 3.5 eV were 0.8 too high; formation energies were 0.5 eV off for Schottky and Frenkel pairs, nearly all in halides, and a like calculation of neutral oxygen vacancies was 0.8 eV off."}, "notes": ["Charges from +2 to −4 were calculated, in a supercell of 48 atoms whose images lie 10.1 Å apart. There, at one mean-value k-point, away from Γ, VASP relaxed 40 defect structures with PBEsol, and then, with r²SCAN+rVV10, the best at each charge that the defect held. A relaxation stops, often at its first step in the second functional, once it is predicted to gain under 4 meV more in the first or 8 meV in the second, and that gain is counted. One that runs out of steps may have up to 50 meV left. The size correction (after Kumagai and Oba) uses a static permittivity of 13.5 to 16.9 by axis.", "Where Co has a partly filled d or f shell, its levels are less sure, since r²SCAN misplaces such a shell.", "An electron that might trap itself beside it wasn't sought. Only the nearest neighbours are listed, so longer bonds may be left out.", "The remaining notes are on the crystal's structure and ground state.", "r²SCAN+rVV10 puts Cu's and Ag's filled d levels too high, so such a compound's gap is typically 0.6 to 1.1 eV too narrow, and can close.", "With spin–orbit coupling a gap in r²SCAN+rVV10 is usually too narrow, so it needn't be nearer the real one than the gap without."], "caution": "Some of these results are doubtful; see the notes after them.", "structure": {"cell": {"a": 4.505, "b": 14.955, "c": 11.417}, "sites": [["Ag", "4c", 0, 0.4683, 0.25], ["Ba", "4c", 0, 0.7551, 0.25], ["Y", "4a", 0, 0, 0], ["Te", "4c", 0, 0.0797, 0.25], ["Te", "8f", 0, 0.3608, 0.0509]], "relaxed_in": "r²SCAN+rVV10", "starting_structure": "a measured one from the Crystallography Open Database"}, "values": {"host_band_gap_eV": 1.36, "stable_charges": [0, -1, -2], "further_charges_may_be_stable": true, "transition_levels": [{"charges": "0/-1", "above_valence_band_eV": null, "below_conduction_band_eV": null}, {"charges": "-1/-2", "above_valence_band_eV": 1.0, "below_conduction_band_eV": 0.36}], "formation_energy_with_fermi_level_at_valence_band_top_eV": {"0": null, "-1": 2.0, "-2": 3.0}, "formation_energy_with_fermi_level_in_mid_gap_eV": 1.32, "growth_for_these_energies": {"favours_the_defect": "most", "chemical_potentials_from_elements_at_0_K_eV": {"Co": 0.0, "Y": -4.12}, "in_equilibrium_with": ["elemental Co", "solid BaAg₂Te₂ from the Materials Project", "solid BaTe from the Materials Project", "solid CoTe₂ from the Materials Project"]}, "unpaired_electrons": {"-1": 3, "-2": 2}, "capture_of_a_carrier": {"charge_before": -2, "captures": "hole", "zero_phonon_line_eV": 1.0, "relaxation_energy_eV": 0.43, "mean_phonon_energy_meV": 11, "huang_rhys_factor": 38.8, "classical_barrier_to_nonradiative_capture_eV": 0.19, "emission_peak_if_radiative_eV": 0.57, "emission_width_at_300_K_eV": 0.35}}, "ground_state": {"method": "r²SCAN+rVV10", "program": "our DFT code", "energy_above_hull_meV_per_atom": 0, "magnetic_order": "none"}, "notes_on_the_results": {"notes": ["Aligned by the mean electrostatic potential, HSE06's valence-band top lies 0.25 eV below r²SCAN+rVV10's, and its conduction-band bottom 0.11 eV above r²SCAN+rVV10's, whose gap is 1.01 eV with the supercell's settings. These values leave out spin–orbit coupling, which narrows the ground state's gap by 0.23 eV. Unless it is said below, a deep level stays put while those edges move, so its depth changes by that edge's shift.", "The level (0/−1) isn't given: a further hole may well be held like the one before it, but this method can't show how deeply. It isn't known whether the defect can turn positive.", "At a charge of −1, with three unpaired electrons and 89% of the atoms' spin on one Co, it has 6 Te at 2.86 to 3.01 Å and 4 Ag at 3.78 Å, where Y had 6 Te at 3.09 to 3.12 Å and 4 Ag at 3.67 Å. At a charge of −2, with two unpaired electrons and 96% of the atoms' spin on one Co, it has 3 Te at 2.54 to 2.66 Å and 2 Ag at 2.73 to 3.42 Å, where Y had 6 Te at 3.09 to 3.12 Å and 4 Ag at 3.67 Å (of which 2 Ag are now 4.37 to 4.97 Å away and 3 Te are now 3.76 to 4.42 Å away), and lies 1.5 Å off the site.", "At a charge of −2 the defect can capture a hole from the valence-band top, which frees 1.00 eV. The atoms then move, by 14.4 amu^½ Å in mass-weighted distance, and give 0.43 eV to phonons, so the emission peaks at 0.57 eV. Of that relaxation, 0.10 eV is the correction for the cell's size, mostly for the ions' polarisation beyond it. The motion and its forces are only those within the cell. By the forces that set off that motion, the phonons' mean energy is 11 meV, and so the Huang–Rhys factor is 39. That makes the band 0.16 eV wide at half its height in the cold, and 0.35 eV at 300 K. The two states' parabolas cross 0.19 eV up, which is the classical barrier to capture without light. Any error in HSE06's gap passes into these energies. Stiff modes rule the phonons' mean energy, so the Huang–Rhys factor is a lower bound. This isn't the light of a transition within Co's own d or f shells, which wasn't calculated. In our tests in GaN, this method's emission peaks were 0.15 to 0.9 eV too low.", "These further numbers aren't settled. By r²SCAN+rVV10's own states, at +2, +1, 0, −1, −2, −3 and −4, (0/−1) lies 0.08 eV inside the valence band. A carrier in a wide orbital is counted from its band edge there, and moves with it from r²SCAN to HSE06. The energy of so spread a hole depends on the cell. At its one k-point, the perfect crystal's highest filled level lies 0.30 eV below the valence-band top.", "These numbers aren't settled, and are only for information. With the Fermi level at the valence-band top, the formation energy came out at 1.98 eV or less at a charge of 0. A bound isn't a run's energy, but that of the next charge with a weakly bound carrier added.", "With the Fermi level at the valence-band top, the formation energy is 2.42 eV at a charge of +1 and 8.25 eV at −4. By these runs those charges are never stable, and in a larger cell the defect may not keep them."]}, "run_times": {"this_property": ["Our DFT code, r²SCAN single point, 2 runs (12 atoms): 11 s (24 k-points) and 41 s (120 k-points) on 4 vCPUs.", "Our DFT code, r²SCAN single point with band energies (12 atoms, 24 k-points, bands at 49 k-points): 8 s on 16 vCPUs (AMD EPYC).", "Our DFT code, r²SCAN single point with band energies, 2 runs (12 atoms): 25 s (24 k-points, bands at 8 k-points) and 41 s (81 k-points, bands at 4 k-points) on 4 vCPUs (Intel Xeon).", "Our DFT code, HSE06 single point (12 atoms, 48 k-points): 76 s on 32 vCPUs (AMD EPYC).", "Our DFT code, r²SCAN DFPT Γ-point phonons, permittivity and Born charges with their ground state (12 atoms, 81 k-points, further k-points of its own for the field's response): 1.9 min on 16 vCPUs (AMD EPYC).", "pydefect, finite-size charge corrections, 46 runs: 2 to 3 s each on 4 vCPUs, summing to 1.7 min.", "Its runs, timed or not, include those on the perfect crystal, and any on an element, but not those behind its hull of competing phases."]}}